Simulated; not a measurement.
{"formula": "CuBe2GaTe4", "space_group": "I-42m", "property": "electronic permittivity and Born charges", "method": {"name": "HSE06 perturbation theory, with the ions held, on the structure from r²SCAN+rVV10", "program": "dft", "known_error": "In our tests of HSE06 on 19 crystals without moments, the electronic permittivity was typically 2% from the measured one, and at worst 35% too low."}, "notes": ["The indices and the reflectance, at normal incidence, hold well below the gap and above the vibrations, and the polarisability is by Clausius and Mossotti's relation. A single permittivity is a mean over directions, and the single index and the reflectance follow from the mean electronic permittivity. The principal indices are listed lowest first, and the birefringence is their spread.", "Tensors have x along a and y in the plane of a and b, and a Born tensor is that of the atom at its site's listed position, with a row for each direction of the field.", "The structure's stability wasn't tested in HSE06.", "The values leave out spin–orbit coupling.", "The remaining notes are on the crystal's structure and ground state.", "r²SCAN+rVV10 puts Cu's and Ag's filled d levels too high, so such a compound's gap is typically 0.6 to 1.1 eV too narrow, and can close.", "With spin–orbit coupling a gap in r²SCAN+rVV10 is usually too narrow, so it needn't be nearer the real one than the gap without."], "caution": "Some of these results are doubtful; see the notes after them.", "values": {"electronic_permittivity": 8.0, "refractive_index": 2.83, "principal_refractive_indices": [2.827, 2.827, 2.831], "birefringence": 0.004, "reflectance_below_the_gap": 0.228, "electronic_polarisability_Å3_per_formula_unit": 32.9, "electronic_permittivity_tensor": [[7.99, 0, 0], [0, 7.99, 0], [0, 0, 8.01]], "born_charges_e": [{"site": "Cu", "mean": 0.55, "tensor": [[0.48, 0, 0], [0, 0.48, 0], [0, 0, 0.7]]}, {"site": "Be", "mean": 1.51, "tensor": [[1.58, -0.25, 0], [0.25, 1.58, 0], [0, 0, 1.37]]}, {"site": "Ga", "mean": 2.47, "tensor": [[2.36, 0, 0], [0, 2.36, 0], [0, 0, 2.69]]}, {"site": "Te", "mean": -1.51, "tensor": [[-1.5, 0.2, 0.23], [0.2, -1.5, 0.23], [0.05, 0.05, -1.53]]}]}, "structure": {"cell": {"a": 5.818, "c": 11.63}, "sites": [["Cu", "2a", 0, 0, 0], ["Be", "4d", 0, 0.5, 0.25], ["Ga", "2b", 0, 0, 0.5], ["Te", "8i", 0.2443, 0.2443, 0.1332]], "relaxed_in": "r²SCAN+rVV10", "starting_structure": "a calculated one, made by putting other elements into a structure from the Materials Project or the Crystallography Open Database and relaxing it with the learned potential PET-OMat"}, "ground_state": {"method": "r²SCAN+rVV10", "program": "dft", "energy_above_hull_meV_per_atom": 18, "magnetic_order": "none"}, "notes_on_the_results": {"notes": ["Where the gap without exact exchange is narrow or closed, as it is here, HSE06's electronic permittivity can be far off."]}, "run_times": {"this_property": ["HSE06 single point (8 atoms, 3×3×3 k-mesh): 11 s on 16 vCPUs (AMD EPYC).", "HSE06 DFPT permittivity and Born charges with their ground state (8 atoms, 3×3×3 k-mesh, 6×6×6 k-mesh for the field's response in a reduced basis, 2×2×2 k-mesh for the exact exchange in that response): 5.8 min on 32 vCPUs (AMD EPYC).", "Together these used 3.1 vCPU-hours."]}}